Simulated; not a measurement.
{"formula": "AgAlTeSe", "space_group": "I2_12_12_1", "property": "point defect", "of": {"defect": "Al vacancy"}, "method": {"name": "r²SCAN+rVV10 supercell at one k-point, searched from several starting structures in PBEsol, corrected for its size, and set against HSE06's band edges", "program": "VASP 6.6.1, with our DFT code for the band edges and the permittivity, and pydefect 0.10.1 for the correction"}, "notes": ["Charges from +3 to −3 were calculated, in a supercell of 48 atoms whose images lie 11.4 Å apart. There, at one mean-value k-point, away from Γ, VASP relaxed 44 defect structures with PBEsol, and then, with r²SCAN+rVV10, the best at each charge that the defect held. A relaxation stops, often at its first step in the second functional, once it is predicted to gain under 4 meV more in the first or 8 meV in the second, and that gain is counted. One that runs out of steps may have up to 50 meV left. The size correction (after Kumagai and Oba) uses a static permittivity of 8.8 to 9.2 by axis.", "The remaining notes are on the crystal's structure and ground state.", "r²SCAN+rVV10 puts Cu's and Ag's filled d levels too high, so such a compound's gap is typically 0.6 to 1.1 eV too narrow, and can close.", "With spin–orbit coupling a gap in r²SCAN+rVV10 is usually too narrow, so it needn't be nearer the real one than the gap without."], "caution": "Some of these results are doubtful; see the notes after them.", "values": {"host_band_gap_eV": 2.07, "stable_charges": null, "transition_levels": [{"charges": "+3/+1", "above_valence_band_eV": null, "below_conduction_band_eV": null}, {"charges": "+1/0", "above_valence_band_eV": null, "below_conduction_band_eV": null}, {"charges": "0/-1", "above_valence_band_eV": null, "below_conduction_band_eV": null}, {"charges": "-1/-2", "above_valence_band_eV": 1.16, "below_conduction_band_eV": 0.9}, {"charges": "-2/-3", "above_valence_band_eV": 1.73, "below_conduction_band_eV": 0.34}], "formation_energy_with_fermi_level_at_valence_band_top_eV": {"+3": 2.07, "+2": 2.56, "+1": null, "0": null, "-1": 2.87, "-2": 4.04, "-3": 5.77}, "formation_energy_with_fermi_level_in_mid_gap_eV": 1.84, "growth_for_these_energies": {"favours_the_defect": "most", "chemical_potentials_from_elements_at_0_K_eV": {"Al": -1.47}, "in_equilibrium_with": ["the phases into which the crystal would decompose, in its place", "elemental Te", "solid AgAlTe₂ from the Materials Project", "solid Ag₂Te from our own calculations"]}, "opposite_growth": {"chemical_potentials_from_elements_at_0_K_eV": {"Al": -1.1}, "in_equilibrium_with": ["the phases into which the crystal would decompose, in its place", "elemental Ag", "solid AgAlTe₂ from the Materials Project", "solid Ag₂Te from our own calculations"], "adds_to_formation_energy_eV": 0.37}, "unpaired_electrons": {"+3": 0, "+1": 0, "0": 1, "-1": 0, "-2": 1, "-3": 0}, "capture_of_a_carrier": {"charge_before": -2, "captures": "hole", "zero_phonon_line_eV": 1.16, "relaxation_energy_eV": 0.16, "mean_phonon_energy_meV": null, "huang_rhys_factor": null, "classical_barrier_to_nonradiative_capture_eV": null, "emission_peak_if_radiative_eV": 1.0, "emission_width_at_300_K_eV": 0.22}}, "structure": {"cell": {"a": 6.078, "b": 6.281, "c": 11.382}, "sites": [["Ag", "4c", 0, 0.25, 0.1107], ["Al", "4c", 0, 0.25, 0.6164], ["Te", "4a", 0.7328, 0, 0.25], ["Se", "4b", 0.25, 0.9593, 0]], "relaxed_in": "r²SCAN+rVV10", "starting_structure": "a calculated one, made by putting other elements into a structure from the Materials Project or the Crystallography Open Database and relaxing it with the learned potential PET-OMat"}, "ground_state": {"method": "r²SCAN+rVV10", "program": "our DFT code", "energy_above_hull_meV_per_atom": 27, "magnetic_order": "none"}, "notes_on_the_results": {"notes": ["Aligned by the mean electrostatic potential, HSE06's valence-band top lies 0.36 eV below r²SCAN+rVV10's, and its conduction-band bottom 0.14 eV above r²SCAN+rVV10's, whose gap is 1.57 eV with the supercell's settings. These values leave out spin–orbit coupling, which narrows the ground state's gap by 0.14 eV. Unless it is said below, a deep level stays put while those edges move, so its depth changes by that edge's shift.", "It isn't clear whether one of its orbitals shifts with a band edge from r²SCAN to HSE06, which leaves its acceptor level (between 0.24 and 0.74 eV above the valence-band top) unsettled.", "At a charge of −3, its 2 nearest Se (at first 2.41 Å away) move about 0.1 Å inwards, and its 2 nearest Te (at first 2.60 Å away) move about 0.25 Å inwards. At a charge of −2, with one unpaired electron and 59% of the atoms' spin on two Te, its 2 nearest Se (at first 2.41 Å away) move about 0.1 Å inwards, and its 2 nearest Te (at first 2.60 Å away) move about 0.3 Å inwards. At a charge of −1, its 2 nearest Se (at first 2.41 Å away) move about 0.1 Å inwards, and its 2 nearest Te (at first 2.60 Å away) move by 0.3 to 0.6 Å inwards, and two Te have formed a bond of 2.91 Å. At a charge of 0, with one unpaired electron and 40% of the atoms' spin on two Se and one Ag, its 2 nearest Se (at first 2.41 Å away) move about 0.1 Å inwards, and its 2 nearest Te (at first 2.60 Å away) move about 0.45 Å inwards, and two Te have formed a bond of 2.99 Å. At a charge of +3, one Te atom nearby moves 2.3 Å, into the empty site, and then has 2 Se at 2.61 Å and 1 Te at 2.81 Å.", "At a charge of +1 it or the atoms near it can rearrange, but the best such structure that was found misses being stable by 0.27 eV where it comes nearest: one Te atom nearby moves 1.7 Å towards the site, and then has 1 Se at 2.69 Å, 1 Te at 2.85 Å and 1 Al at 2.96 Å.", "These energies put the crystal 27 meV per atom above its competing phases of other formulas, which is within the functional's error, so it is taken as level with them, which narrows the chemical potentials' range or fixes them.", "At a charge of −2 the defect can capture a hole from the valence-band top, which frees 1.16 eV. The atoms then move, by 13.2 amu^½ Å in mass-weighted distance, and give 0.16 eV to phonons, so the emission peaks at 1.00 eV. Of that relaxation, 0.09 eV is the correction for the cell's size, mostly for the ions' polarisation beyond it. The motion and its forces are only those within the cell. They relax too little within the cell for the phonons' energy to be told from noise, but by a classical estimate the band is 0.22 eV wide at half its height at 300 K. As it came, that energy is 17 meV, for a Huang–Rhys factor of 9.4, which is only for information. The two states' parabolas cross 1.5 eV up, which is the classical barrier to capture without light. Any error in HSE06's gap passes into these energies. With so little relaxation the barrier can't be told from noise either. In our tests in GaN, this method's emission peaks were 0.15 to 0.9 eV too low.", "At a charge of +3, +2 and +1 at least one starting structure didn't settle, or rearranged the whole cell, and is left out. At a charge of −1 or above, the vacancy's holes can bond the anions around it in many ways. So further starting structures brought those anions together, or moved one towards the empty site. The most promising new structures, if any, were also relaxed in r²SCAN+rVV10, and count where it finds them clearly lower. A still lower one isn't ruled out.", "The closed shell at a charge of +1 came out unstable beside a stable open one, from whose structure it wasn't started. So a lower form or spin of it may have been missed, and its energy and levels aren't settled.", "These numbers aren't settled, and are only for information. The charges that came out stable are +3, 0, −1, −2 and −3. With the Fermi level at the valence-band top, the formation energy came out at 2.38 eV at a charge of +1 and 2.13 eV at 0. Counted from the valence-band top, the runs put the level (+3/0) at 0.02 eV and the level (0/−1) at 0.74 eV.", "With the Fermi level less than 0.14 eV below the conduction-band bottom its energy is below zero, so it would form until it had pushed the Fermi level back.", "The size correction reaches 2.2 eV, so the energy at a charge of −3 is less sure. At a charge of +3 it has in effect become Te on Al's site beside a vacancy of Te. No barrier to that change was calculated, so a plain vacancy may persist, with other levels. Only the nearest neighbours are listed, so longer bonds may be left out."], "on_the_method": {"known_error": "This sort of defect wasn't checked systematically, but donors' levels deeper than 0.1 eV were 0.4 eV from measured ones on average, and anion vacancies' 0.6 eV; formation energies were 0.5 eV off for Schottky and Frenkel pairs, nearly all in halides, and a like calculation of neutral oxygen vacancies was 0.8 eV off."}}, "run_times": {"this_property": ["Our DFT code, r²SCAN single point, 2 runs (8 atoms): 12 s (48 k-points) and 19 s (180 k-points) on 4 vCPUs (AMD EPYC).", "Our DFT code, r²SCAN single point with band energies, 2 runs (8 atoms, 48 k-points): 9 s (bands at 4 k-points) and 21 s (bands at 76 k-points) on 4 vCPUs (AMD EPYC).", "Our DFT code, HSE06 single point with band energies (8 atoms, 48 k-points, bands at 2 k-points): 57 s on 16 vCPUs (AMD EPYC).", "Our DFT code, r²SCAN single point with band energies (8 atoms, 5×5×5 k-mesh, bands at 4 k-points): 12 s on 4 vCPUs (AMD EPYC).", "Our DFT code, r²SCAN DFPT Γ-point phonons, permittivity and Born charges with their ground state (8 atoms, 72 k-points, 6×6×6 k-mesh for the density and further k-points of its own for the field's response): 56 s on 16 vCPUs (AMD EPYC).", "pydefect, finite-size charge corrections, 53 runs: 2 to 3 s each on 4 vCPUs (Intel Xeon), summing to 2.2 min.", "Its runs, timed or not, include those on the perfect crystal, and any on an element, but not those behind its hull of competing phases."]}}